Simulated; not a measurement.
{"formula": "La3CoWO6S3", "space_group": "P6_3/m", "property": "point defect", "of": {"defect": "La on Co's site"}, "method": {"name": "r²SCAN supercell at one k-point, searched from several starting structures in PBEsol, corrected for its size, and set against HSE06's band edges", "program": "VASP 6.6.1, with our DFT code for the band edges and the permittivity, and pydefect 0.10.1 for the correction"}, "notes": ["Charges from +2 to −2 were calculated, in a supercell of 84 atoms whose images lie 10.9 Å apart. There, at one mean-value k-point, away from Γ, VASP relaxed 15 defect structures with PBEsol, and then, with r²SCAN, the best at each charge that the defect held. A relaxation stops, often at its first step in the second functional, once it is predicted to gain under 4 meV more in the first or 8 meV in the second, and that gain is counted. One that runs out of steps may have up to 50 meV left. The size correction (after Kumagai and Oba) uses a static permittivity of 22 to 25 by axis.", "An electron that might trap itself beside it wasn't sought. Only the nearest neighbours are listed, so longer bonds may be left out. The host's Co may turn high-spin beside a defect, which wasn't sought, so lower states may have been missed.", "The remaining notes are on the crystal's structure and ground state.", "The gap in r²SCAN is typically 20 to 30% too narrow, by our tests."], "caution": "Some of these results are doubtful; see the notes after them.", "structure": {"cell": {"a": 9.385, "c": 5.539}, "sites": [["La", "6h", 0.4055, 0.09, 0.25], ["Co", "2b", 0, 0, 0], ["W", "2c", "1/3", "2/3", 0.25], ["O", "12i", 0.1626, 0.5265, 0.0259], ["S", "6h", 0.0441, 0.8318, 0.25]], "relaxed_in": "r²SCAN", "starting_structure": "a calculated one from the Alexandria database"}, "values": {"stable_charges": null, "transition_levels": null, "formation_energy_with_fermi_level_at_valence_band_top_eV": null, "formation_energy_with_fermi_level_in_mid_gap_eV": null}, "ground_state": {"method": "r²SCAN", "program": "our DFT code", "energy_above_hull_meV_per_atom": 0, "magnetic_order": "none"}, "notes_on_the_results": {"notes": ["The band edges are HSE06's, by our DFT code, 2.0 eV apart. Aligned by the mean electrostatic potential, HSE06's valence-band top lies 0.27 eV below r²SCAN's, and its conduction-band bottom 0.44 eV above r²SCAN's, whose gap is 1.26 eV with the supercell's settings. These values leave out spin–orbit coupling, which hardly changes the ground state's gap. Unless it is said below, a deep level stays put while those edges move, so its depth changes by that edge's shift.", "The defect's levels aren't settled, since at a charge of +2 a run didn't finish or didn't settle.", "The study goes on without counting those runs of the defect, so none of the numbers below is settled. That leaves no calculated state at a charge of +2, though one there may be stable. It may lie far lower, so any formation energy below may be far too high, and any charge beyond those that were calculated is a guess. As the Fermi level rises through the gap, the defect's charge goes from +1 to 0, then −1. (+1/0) lies 0.35 eV above the valence-band top and 1.63 eV below the conduction-band bottom: its hole traps itself on a pair of Co that were 2.73 Å apart. That comes from the closed shell's own orbital, counted from the band edge, which avoids the self-interaction that spreads such a carrier. This level moves with that edge, so HSE06's shift is no part of its depth. This study doesn't try the perfect crystal, which may trap a hole as deeply by itself. (0/−1) lies 1.14 eV above the valence-band top and 0.84 eV below the conduction-band bottom.", "At a charge of 0, it has 6 S at 2.66 Å and 2 Co at 2.85 Å, where Co had 6 S at 2.29 Å and 2 Co at 2.77 Å. At a charge of −1, with one unpaired electron and 78% of the atoms' spin on one Co, it has 6 S at 2.66 to 2.70 Å and 2 Co at 2.82 to 2.88 Å, where Co had 6 S at 2.29 Å and 2 Co at 2.77 Å. At a charge of +1 the defect has the trapped hole. It is shared by two Co, which close from 2.73 to 2.53 Å and hold 35% of its orbital each.", "Formation energy, not settled: 3.11 eV with the Fermi level in mid-gap (2.77 eV at the valence-band top and 2.28 eV at the conduction-band bottom), under the conditions of growth that favour the defect most, with chemical potentials, counted from the elements at 0 K, of −5.96 eV for La and −1.36 eV for Co, in equilibrium with solid La₂OS₂ from the Materials Project and solid La₂W₂O₉ (structure by analogy). Under the conditions that favour it least, it costs 0.91 eV more.", "At a charge of −1 the defect can capture a hole from the valence-band top, which frees 1.14 eV. Its luminescence isn't settled, since its levels aren't, so these numbers are only for information. The atoms then move, by 2.7 amu^½ Å in mass-weighted distance, and give 0.57 eV to phonons, so the emission peaks at 0.57 eV. Of that relaxation, 0.15 eV is the correction for the cell's size, mostly for the ions' polarisation beyond it. The motion and its forces are only those within the cell. By the forces that set off that motion, the phonons' mean energy is 30 meV, and so the Huang–Rhys factor is 19. That makes the band 0.31 eV wide at half its height in the cold, and 0.42 eV at 300 K. The two states' parabolas cross 0.14 eV up, which is the classical barrier to capture without light. Any error in HSE06's gap passes into these energies.", "At a charge of +2 at least one starting structure didn't settle, or rearranged the whole cell, and is left out. Where La has a partly filled d or f shell, its levels are less sure, since r²SCAN misplaces such a shell."], "on_the_method": {"known_error": "This sort of defect wasn't checked systematically, but donors' levels deeper than 0.1 eV were 0.4 eV from measured ones on average, and anion vacancies' 0.6 eV; formation energies were 0.5 eV off for Schottky and Frenkel pairs, nearly all in halides, and a like calculation of neutral oxygen vacancies was 0.8 eV off."}}, "run_times": {"this_property": ["Our DFT code, HSE06 single point with band energies (28 atoms, 45 k-points, bands at 3 k-points): 6.4 min on 16 vCPUs (AMD EPYC).", "Our DFT code, r²SCAN single point with band energies (28 atoms, 54 k-points, bands at 4 k-points): 25 s on 4 vCPUs (AMD EPYC).", "Our DFT code, r²SCAN DFPT Γ-point phonons, permittivity and Born charges with their ground state (28 atoms, 96 k-points, further k-points of its own for the field's response): 2.5 min on 16 vCPUs (AMD EPYC).", "pydefect, finite-size charge corrections, 17 runs: 2 to 4 s each on 4 vCPUs, summing to 46 s.", "Its runs, timed or not, include those on the perfect crystal, and any on an element, but not those behind its hull of competing phases."]}}